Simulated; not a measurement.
{"formula": "FePt", "space_group": "P4/mmm", "property": "magnetic moments under pressure", "method": {"name": "r²SCAN, from cells of slightly less and more volume with the shape and atoms relaxed, at 0 K", "program": "dft", "known_error": "In our tests of r²SCAN on three strongly magnetic metals, the net moment's fall with pressure was within 12% of the measured one in two of them, but three times too small in YFe₂, and in 29 crystals whose d ln m/d ln V was 1 or more, another meta-GGA found no magnetic order in half, and typically differed by a factor of two in the rest."}, "notes": ["The values leave out spin–orbit coupling.", "The remaining notes are on the crystal's structure and ground state.", "r²SCAN can give a metal moments that are too large, or that the real one lacks, and can choose the wrong order."], "structure": {"cell": {"a": 2.732, "c": 3.726}, "sites": [["Fe", "1a", 0, 0, 0], ["Pt", "1d", 0.5, 0.5, 0.5]], "relaxed_in": "r²SCAN", "starting_structure": "a measured one from the Crystallography Open Database"}, "values": {"log_moment_slope_with_log_volume": 0.36, "hydrostatic_bulk_modulus_GPa": 219}, "measured": ["The measured bulk modulus is 208.1 GPa, at 293 K, by electromagnetic acoustic resonance, on a polycrystal (Nakamura et al., Journal of Applied Physics, 2013).", "Crystals usually soften as they warm, so a modulus that is measured at room temperature tends to lie below the true one at 0 K.", "Measured on FePt (L1_0 tetragonal, P4/mmm): bulk modulus 231 GPa (300 K, high-pressure synchrotron powder XRD)."], "ground_state": {"method": "r²SCAN", "program": "dft", "energy_above_hull_meV_per_atom": 0, "magnetic_order": "ferromagnetic"}, "notes_on_the_results": {"notes": ["With 2% less and more volume (steps of 0.02 in ln V), and the shape and atoms relaxed, in the same magnetic order, the pressure changes by +4.61 and −4.17 GPa, which is a bulk modulus of 219 GPa. Each 1% of volume changes a by 0.34% and c by 0.33%.", "The integral of the spin density's size, which is 1.94 μB per atom, changes by −0.74% when squeezed and by +0.71% when stretched, so d ln m/d ln V is 0.36. The net moment changes by −0.021 and +0.021 μB per formula unit."]}, "run_times": {"this_property": ["r²SCAN relaxation in a fixed cell, 5 runs (2 atoms, 7,436 k-points, spin-polarised, 1 step): 8 to 12 s each on 16 vCPUs (AMD EPYC), summing to 48 s."]}}